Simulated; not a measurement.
{"formula": "BaSrZrO4", "space_group": "I4mm", "property": "Bader charges", "method": {"name": "r²SCAN, with Bader's analysis of the density", "program": "our DFT code", "known_error": "In our tests on over 100 crystals, our DFT code's and VASP's mean charges of an element differed by 0.01 e in the median, and by about 0.3 e at most, in perchlorates, where our DFT code's match a calculation with all the electrons."}, "notes": ["A Bader charge is not an oxidation state: in a salt it's usually smaller, and in an alloy it also counts how the atoms share the space.", "Our own script averages the atoms' charges, and gives any maximum of the density on a bond between two like atoms of a non-metal or metalloid to those atoms.", "The remaining notes are on the crystal's structure and ground state.", "The gap in r²SCAN is typically 20 to 30% too narrow, by our tests."], "structure": {"cell": {"a": 4.159, "c": 13.121}, "sites": [["Ba", "2a", 0, 0, 0], ["Sr", "2a", 0, 0, 0.2942], ["Zr", "2a", 0, 0, 0.6505], ["O", "2a", 0, 0, 0.4868], ["O", "2a", 0, 0, 0.8095], ["O", "4b", 0, 0.5, 0.1544]], "relaxed_in": "r²SCAN", "starting_structure": "a calculated one from the Alexandria database"}, "values": {"mean_charges_e": {"Ba": 1.53, "Sr": 1.61, "Zr": 2.62, "O": -1.44}, "mean_basin_volumes_Å3": {"Ba": 23.7, "Sr": 18.1, "Zr": 9.7, "O": 15.5}}, "ground_state": {"method": "r²SCAN", "program": "our DFT code", "energy_above_hull_meV_per_atom": 48, "magnetic_order": "none"}, "run_times": {"this_property": ["Our DFT code, r²SCAN single point with Bader charges (7 atoms, 400 k-points): 11 s on 4 vCPUs (AMD EPYC)."]}}